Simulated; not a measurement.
{"series": "Rh(acac)* + O* → Rh* + CH3C(O)2CHC(CH3)O* (acac is acetylacetonate, C5H7O2), on the clean faces of conductors", "what_changes": "the face", "about": "These values are gathered from the members' own records, and the series may have further members that aren't given here. A pair of members is compared in the methods that have both. The methods disagree on it if two put it in opposite orders, each by more than any stated margin, and it's otherwise too close to tell if one is within that margin. Signs are counted likewise. A percentage is null where the mean size is within the margin. Agreement between methods doesn't show that they're right.", "quantities": [{"quantity": "the reaction's energy, in eV", "methods_and_checks": ["Plane-wave PAW DFT. rev-vdW-DF2 made the structures and vibrations, from starts that learned potentials proposed, and r²SCAN+rVV10, optB88-vdW and RPBE are single points on those structures. optB88-vdW is close kin to rev-vdW-DF2, so their agreement shows little, and RPBE has no dispersion, so it binds large fragments too weakly. A star marks what is adsorbed. Each fragment is alone in its cell on a clean face, where a film that grows is crowded and rough. Energies are electronic, with no zero-point energy unless they say so. Against 9 binding energies of H, O and small molecules on Ru, Rh and Ir, derived from measurements, the mean absolute error was 0.33 eV (29% of the mean size) in rev-vdW-DF2, 0.49 (43%) in r²SCAN+rVV10, 0.33 (29%) in optB88-vdW and 0.29 (25%) in RPBE. In rev-vdW-DF2, all of them were too strong. RPBE's error is mostly that of NH₃ and two alkanes, which it binds too weakly or not at all. In rev-vdW-DF2, 7 differences between them of over 0.2 eV (0.61 on average) were 25% off, and 100% had the right sign. So rev-vdW-DF2 missed our pass mark (0.2 eV and 25%, with differences under 50% off and 85% right in sign). Trends between faces are barely tested. No measured case had a halogen, a precursor or a large ligand, or was on Mo or a compound. In all 26 whole reactions that were checked against tabulated enthalpies (of metal halides, carbonyls and RuO₄), all four methods put the way from the gaseous precursor to the film too far uphill, by a mean 1.6 to 1.9 eV a molecule (47% to 57% of the mean size). Their spread doesn't show this error, and how it's shared among the steps is unknown."], "members": [{"member": "Rh(100)", "rev-vdW-DF2": 0.66, "r²SCAN+rVV10": 0.72, "optB88-vdW": 0.63, "RPBE": 0.57}, {"member": "Rh(111)", "rev-vdW-DF2": 1.04, "r²SCAN+rVV10": 1.06, "optB88-vdW": 1.1, "RPBE": 1.2}, {"member": "Rh(211)", "rev-vdW-DF2": 0.84, "r²SCAN+rVV10": 0.66, "optB88-vdW": 0.91, "RPBE": 1.51}], "agreement": {"margin": 0.05, "all methods but RPBE": {"on_each_member's_sign": {"agree": 3, "disagree": 0}, "on_each_pair's_order": {"agree": 2, "disagree": 1}}, "all methods": {"on_each_member's_sign": {"agree": 3, "disagree": 0}, "on_each_pair's_order": {"agree": 1, "disagree": 2}}, "r²SCAN+rVV10 against rev-vdW-DF2": {"on_each_member's_sign": {"agree": 3, "disagree": 0}, "on_each_pair's_order": {"agree": 2, "disagree": 1}, "mean_difference": -0.0333, "mean_absolute_difference_as_percent_of_the_mean_size": 10.2, "mean_absolute_difference_in_changes_between_members_as_percent_of_their_mean_size": 63.2}, "optB88-vdW against rev-vdW-DF2": {"on_each_member's_sign": {"agree": 3, "disagree": 0}, "on_each_pair's_order": {"agree": 3, "disagree": 0}, "mean_difference": 0.0333, "mean_absolute_difference_as_percent_of_the_mean_size": 6.3, "mean_absolute_difference_in_changes_between_members_as_percent_of_their_mean_size": 26.3}, "RPBE against rev-vdW-DF2": {"on_each_member's_sign": {"agree": 3, "disagree": 0}, "on_each_pair's_order": {"agree": 2, "disagree": 1}, "mean_difference": 0.247, "mean_absolute_difference_as_percent_of_the_mean_size": 36.2, "mean_absolute_difference_in_changes_between_members_as_percent_of_their_mean_size": 200.0}}}, {"quantity": "the barrier, as the rise from the reactants to the highest of them, the top and the products, in eV", "methods_and_checks": ["Plane-wave PAW DFT. rev-vdW-DF2 made the structures and vibrations, from starts that learned potentials proposed, and r²SCAN+rVV10, optB88-vdW and RPBE are single points on those structures. optB88-vdW is close kin to rev-vdW-DF2, so their agreement shows little, and RPBE has no dispersion, so it binds large fragments too weakly. A star marks what is adsorbed. Each fragment is alone in its cell on a clean face, where a film that grows is crowded and rough. Energies are electronic, with no zero-point energy unless they say so. Against 15 barriers of small molecules on Ru, Rh, Ir and NiAl, derived from measurements (three are those of functionals that match molecular beams, one of them RPBE), the mean absolute error was 0.41 eV (46% of the mean size) in rev-vdW-DF2, 0.50 (55%) in r²SCAN+rVV10, 0.35 (39%) in optB88-vdW and 0.16 (18%) in RPBE. On average rev-vdW-DF2 put the 7 from the gas 0.56 eV (77%) too low, the 5 splittings on the surface 0.29 eV (31%) too low and the 3 recombinations 0.28 eV (22%) too high. In rev-vdW-DF2, 29 differences between them of over 0.2 eV (0.87 on average) were 58% off, and 86% had the right sign. So rev-vdW-DF2 missed our pass mark (0.2 eV and 25%, with differences under 50% off and 85% right in sign). RPBE met it. Trends between faces are barely tested. No measured case had a halogen, a precursor or a large ligand, or was on Mo or a silicide. In all 26 whole reactions that were checked against tabulated enthalpies (of metal halides, carbonyls and RuO₄), all four methods put the way from the gaseous precursor to the film too far uphill, by a mean 1.6 to 1.9 eV a molecule (47% to 57% of the mean size). Their spread doesn't show this error, and how it's shared among the steps is unknown."], "members": [{"member": "Rh(100)", "rev-vdW-DF2": 1.48, "r²SCAN+rVV10": 1.57, "optB88-vdW": 1.41, "RPBE": 1.43}, {"member": "Rh(111)", "rev-vdW-DF2": 1.37, "r²SCAN+rVV10": 1.42, "optB88-vdW": 1.38, "RPBE": 1.54}, {"member": "Rh(211)", "rev-vdW-DF2": 1.61, "r²SCAN+rVV10": 1.59, "optB88-vdW": 1.58, "RPBE": 2.0}], "agreement": {"margin": 0.05, "all methods but RPBE": {"on_each_member's_sign": {"agree": 3, "disagree": 0}, "on_each_pair's_order": {"agree": 1, "disagree": 0, "too_close_to_tell": 2}}, "all methods": {"on_each_member's_sign": {"agree": 3, "disagree": 0}, "on_each_pair's_order": {"agree": 1, "disagree": 1, "too_close_to_tell": 1}}, "r²SCAN+rVV10 against rev-vdW-DF2": {"on_each_member's_sign": {"agree": 3, "disagree": 0}, "on_each_pair's_order": {"agree": 2, "disagree": 0, "too_close_to_tell": 1}, "mean_difference": 0.04, "mean_absolute_difference_as_percent_of_the_mean_size": 3.6, "mean_absolute_difference_in_changes_between_members_as_percent_of_their_mean_size": 45.8}, "optB88-vdW against rev-vdW-DF2": {"on_each_member's_sign": {"agree": 3, "disagree": 0}, "on_each_pair's_order": {"agree": 2, "disagree": 0, "too_close_to_tell": 1}, "mean_difference": -0.03, "mean_absolute_difference_as_percent_of_the_mean_size": 2.5, "mean_absolute_difference_in_changes_between_members_as_percent_of_their_mean_size": 33.3}, "RPBE against rev-vdW-DF2": {"on_each_member's_sign": {"agree": 3, "disagree": 0}, "on_each_pair's_order": {"agree": 2, "disagree": 1}, "mean_difference": 0.17, "mean_absolute_difference_as_percent_of_the_mean_size": 13.7, "mean_absolute_difference_in_changes_between_members_as_percent_of_their_mean_size": 183.3}}}]}